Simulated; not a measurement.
{"material": "amorphous SiO₂/largely crystalline HfO₂ with an oxide layer of 75% Y and 25% Lu", "family": "dipole layers between amorphous silica and largely crystalline hafnia", "design": {"dopant": "Y", "codopant": "Lu", "share": 25}, "added_cations_1e14_per_cm2": {"Lu": 1.81, "Y": 5.44}, "method": "Learned potentials made this structure. NEP89 quenched the two films, and PET-MAD relaxed them, and then, with every mass set to 25 u, melted the middle of the stack at 5000 K, held it at 3200 K for 4.5 ps, cooled it to 1400 K in 9 ps and then to 100 K, and relaxed it. r²SCAN at 500 eV (PAW, Γ point, dipole correction) then relaxed it for up to 12 steps, towards 0.12 eV/Å. Atoms tagged 0 stayed where the potentials put them, and those tagged 2 moved as one body. The undoped stacks' and crystalline oxides' values were calculated beforehand in the DFT code, with the same PAW files. A threshold shift is the vacuum step of a blank, which is the same stack with a layer of HfO₂, less this stack's.", "check_against_measurements": "This method missed its check: for six elements, differences between mean shifts were 0.32 V off, where 0.25 was allowed and predicting no change gives 0.44. That supports a large change's direction, and not its size. The other quantities are unchecked. No measured shift was compared for Lu. Measured with Y alone, in other stacks: −0.14 V for 0.1 nm of its oxide, and −0.22 V for 0.7 nm (Zheng et al., IEEE Transactions on Electron Devices, 2022).", "limits": "There is no silicon channel, gate metal or fixed charge, and the layer was put at the interface by hand. The potentials have no explicit long-range electrostatics. PET-MAD's energies favour large dipoles more than r²SCAN's do, so it probably exaggerates differences between layers. The slab's free faces can set its gap. The melt's height is fixed by an assumed volume for each oxide, which the added thickness mostly repeats.", "note": "This is one small glass. Its step scatters from glass to glass by 0.6 to 1.2 V, depending on the layer, so only the mean of many is a prediction. A state's shares are as the DFT code divides it among the atoms, and another division would give other shares.", "zero_of_the_shifts": "The blank only adds HfO₂ to HfO₂, which should shift nothing, yet its vacuum step lies 0.26 ± 0.05 V from that of the stack with no layer, for an unknown cause. So the zero of these shifts is unsure by about that much, and those from the blank were mostly more negative than the measured ones.", "threshold_shift_of_all_cells_V": {"mean": -0.288, "standard_error": 0.077, "cells": 128, "mean_from_the_stack_with_no_layer": -0.024}, "r2SCAN": {"vacuum_step_hafnia_less_silica_eV": 0.427, "slab_gap_eV": 3.668, "highest_filled_state_shares": {"Si": 0.0, "O": 0.95, "Hf": 0.04, "Lu": 0.0, "Y": 0.0}, "lowest_empty_state_shares": {"Si": 0.31, "O": 0.67, "Hf": 0.0, "Lu": 0.0, "Y": 0.01}, "threshold_shift_V": -1.668, "largest_force_left_eV_per_angstrom": 0.103, "dopants": {"Lu": {"effective_coordination_number": 5.65, "oxygen_bond_angstrom": 2.233, "share_of_its_oxygens_on_Si": 0.5, "share_of_its_oxygens_on_Hf": 0.5}, "Y": {"effective_coordination_number": 5.43, "oxygen_bond_angstrom": 2.267, "share_of_its_oxygens_on_Si": 0.37, "share_of_its_oxygens_on_Hf": 0.7}}, "Si_O_Si_bridges": 41, "oxygens_on_one_Si": 14, "O_O_bonds": 0}, "structure_from_the_learned_potentials": {"cell_angstrom": [10.5, 10.5, 29.0], "elements": "Si Si O O O O Si Si O Si Si Si O O Si O O O O O Si Si Si O Si Si O O Si Si O Si O O O O O Si Si O O O O O O O O O O O Si O Si O O O Si O O O Si O O O O O O O O Si Si O O O O O Hf Hf Hf O O O Hf O O O O O Hf O Hf O Hf O O O O Hf O O Hf O Hf Hf Hf O O Hf Hf O Hf O O O O O Hf O O O O O Hf Hf Hf O Hf O Hf O O O O O O Hf O O O O O Hf O Hf Lu O O O O O Y O O O O Y Y O Y Y Y O Lu O", "tags": "11101110100010000010101010011111000100001110011001001010010111100110010111211111121212222121212112221222111211222212111221212112221111222222112111111111111111111111", "positions_angstrom": [[3.321, 1.179, 12.513], [8.365, 0.811, 9.044], [2.19, 5.859, 9.533], [2.651, 1.291, 7.073], [4.511, 0.11, 12.929], [0.445, 8.941, 11.552], [4.621, 9.188, 12.193], [8.625, 1.405, 5.964], [6.619, 3.97, 10.917], [2.862, 2.906, 7.004], [1.826, 6.92, 8.356], [10.411, 3.842, 5.914], [5.303, 4.858, 12.943], [6.499, 3.457, 7.237], [7.624, 4.631, 7.281], [4.256, 3.054, 6.082], [7.015, 5.874, 6.457], [8.949, 10.359, 5.541], [7.745, 7.016, 12.491], [7.37, 8.236, 5.415], [0.4, 9.512, 10.046], [3.783, 0.12, 7.111], [2.69, 4.292, 9.837], [3.461, 9.398, 6.08], [6.845, 7.536, 11.275], [7.291, 8.768, 8.622], [8.755, 1.414, 7.607], [2.921, 1.23, 16.213], [9.557, 0.661, 16.597], [7.988, 3.808, 10.081], [9.651, 7.981, 14.558], [5.414, 4.928, 11.371], [2.096, 7.242, 5.21], [6.136, 8.044, 7.732], [7.091, 1.838, 5.478], [0.609, 5.796, 11.9], [9.135, 4.276, 6.827], [0.604, 6.722, 5.698], [6.324, 7.329, 6.268], [3.176, 3.6, 8.462], [6.062, 0.947, 17.747], [1.52, 0.136, 9.742], [8.064, 2.179, 9.849], [7.843, 4.937, 8.845], [9.776, 2.42, 5.332], [7.665, 7.925, 9.936], [1.156, 8.164, 9.252], [1.421, 3.504, 6.497], [3.222, 7.095, 7.533], [1.931, 9.108, 15.535], [3.409, 7.758, 6.055], [8.639, 8.682, 7.662], [0.283, 4.228, 11.641], [4.869, 7.239, 5.546], [3.502, 9.178, 10.925], [10.0, 7.893, 5.433], [8.78, 8.806, 6.014], [3.542, 1.256, 10.842], [7.026, 10.352, 8.87], [9.33, 4.137, 10.913], [4.922, 5.202, 14.467], [8.444, 6.046, 15.744], [1.434, 3.622, 10.608], [5.224, 0.85, 6.886], [3.758, 9.966, 8.572], [5.365, 3.993, 15.395], [3.972, 4.506, 10.766], [0.204, 5.249, 5.077], [0.657, 6.54, 7.315], [3.103, 10.465, 9.968], [5.748, 2.313, 6.365], [9.518, 10.31, 9.685], [8.669, 3.95, 18.96], [9.539, 6.485, 18.549], [7.884, 2.491, 23.918], [8.544, 1.905, 16.841], [7.55, 2.317, 18.564], [4.995, 4.411, 19.642], [5.37, 7.809, 19.642], [6.212, 3.956, 18.059], [3.33, 5.571, 14.673], [2.634, 5.995, 23.911], [2.243, 7.88, 19.814], [10.326, 2.494, 23.86], [0.273, 0.807, 17.768], [7.886, 5.989, 23.912], [2.627, 9.494, 23.915], [10.28, 7.746, 21.904], [9.03, 7.743, 23.49], [3.658, 3.848, 18.145], [6.444, 9.49, 22.39], [0.869, 2.402, 20.101], [9.031, 0.74, 23.492], [1.198, 6.195, 20.344], [7.557, 4.237, 22.101], [8.804, 9.747, 16.981], [7.026, 9.085, 15.078], [3.778, 0.742, 23.49], [5.03, 0.741, 21.906], [7.559, 0.738, 22.104], [3.421, 7.729, 14.962], [5.03, 7.74, 21.903], [3.778, 7.744, 23.487], [3.78, 4.243, 23.492], [10.428, 0.658, 19.841], [6.34, 9.515, 20.282], [10.355, 0.682, 15.16], [1.194, 5.996, 22.384], [7.596, 7.358, 14.48], [6.318, 5.925, 20.075], [6.444, 5.99, 22.389], [7.558, 7.742, 22.102], [5.03, 4.241, 21.907], [10.281, 0.742, 21.904], [0.944, 9.482, 20.322], [10.327, 5.995, 23.857], [2.491, 5.3, 16.812], [6.681, 7.716, 17.92], [3.249, 0.932, 18.72], [2.308, 7.746, 22.096], [2.309, 0.745, 22.099], [1.671, 8.559, 18.041], [6.443, 2.488, 22.39], [6.405, 9.446, 16.9], [1.191, 9.495, 22.385], [3.56, 6.97, 16.796], [4.859, 0.371, 19.755], [10.322, 9.495, 23.86], [1.195, 2.494, 22.387], [2.633, 2.494, 23.916], [3.336, 2.545, 13.304], [8.544, 1.009, 19.609], [0.936, 6.298, 16.109], [5.856, 2.437, 20.11], [5.069, 9.49, 23.858], [9.031, 4.239, 23.488], [5.075, 2.49, 23.864], [5.076, 5.994, 23.863], [7.879, 9.491, 23.923], [2.309, 4.244, 22.101], [3.706, 9.158, 20.31], [10.322, 4.93, 19.574], [10.281, 4.24, 21.902], [3.042, 9.902, 17.081], [0.58, 9.461, 13.844], [3.827, 6.427, 19.533], [4.053, 7.904, 12.949], [1.113, 4.549, 18.216], [1.654, 7.513, 13.647], [5.671, 6.621, 14.819], [7.639, 5.693, 17.761], [4.755, 9.313, 18.218], [5.697, 6.451, 10.867], [1.926, 3.575, 15.945], [6.112, 8.943, 11.665], [0.144, 5.981, 14.172], [2.083, 7.356, 11.587], [0.298, 3.634, 13.154], [4.738, 2.5, 16.647], [10.282, 7.916, 16.967], [1.805, 2.46, 17.959], [1.883, 0.506, 12.957], [1.501, 2.248, 14.391], [4.548, 9.33, 15.792]]}, "structure_after_r2SCAN": {"cell_angstrom": [10.5, 10.5, 29.0], "elements": "Si Si O O O O Si Si O Si Si Si O O Si O O O O O Si Si Si O Si Si O O Si Si O Si O O O O O Si Si O O O O O O O O O O O Si O Si O O O Si O O O Si O O O O O O O O Si Si O O O O O Hf Hf Hf O O O Hf O O O O O Hf O Hf O Hf O O O O Hf O O Hf O Hf Hf Hf O O Hf Hf O Hf O O O O O Hf O O O O O Hf Hf Hf O Hf O Hf O O O O O O Hf O O O O O Hf O Hf Lu O O O O O Y O O O O Y Y O Y Y Y O Lu O", "tags": "11101110100010000010101010011111000100001110011001001010010111100110010111211111121212222121212112221222111211222212111221212112221111222222112111111111111111111111", "positions_angstrom": [[3.234, 1.184, 12.544], [8.342, 0.831, 9.046], [2.196, 5.854, 9.519], [2.651, 1.291, 7.073], [4.425, 0.114, 12.93], [0.385, 8.981, 11.512], [4.553, 9.194, 12.204], [8.625, 1.405, 5.964], [6.642, 4.022, 10.979], [2.862, 2.906, 7.004], [1.826, 6.92, 8.356], [10.411, 3.842, 5.914], [5.212, 4.904, 12.959], [6.499, 3.457, 7.237], [7.624, 4.631, 7.281], [4.256, 3.054, 6.082], [7.015, 5.874, 6.457], [8.949, 10.359, 5.541], [7.656, 7.001, 12.536], [7.37, 8.236, 5.415], [0.385, 9.535, 10.012], [3.783, 0.12, 7.111], [2.7, 4.297, 9.843], [3.461, 9.398, 6.08], [6.8, 7.54, 11.3], [7.291, 8.768, 8.622], [8.755, 1.414, 7.607], [2.546, 1.232, 16.213], [9.293, 0.705, 16.591], [7.972, 3.821, 10.097], [9.43, 8.04, 14.471], [5.396, 4.954, 11.397], [2.096, 7.242, 5.21], [6.136, 8.044, 7.732], [7.091, 1.838, 5.478], [0.568, 5.826, 11.809], [9.135, 4.276, 6.827], [0.604, 6.722, 5.698], [6.324, 7.329, 6.268], [3.176, 3.6, 8.462], [5.68, 1.073, 17.665], [1.511, 0.144, 9.69], [7.998, 2.196, 9.832], [7.843, 4.937, 8.845], [9.776, 2.42, 5.332], [7.629, 7.948, 9.961], [1.158, 8.172, 9.233], [1.421, 3.504, 6.497], [3.222, 7.095, 7.533], [1.684, 9.132, 15.508], [3.409, 7.758, 6.055], [8.639, 8.682, 7.662], [0.285, 4.243, 11.623], [4.869, 7.239, 5.546], [3.479, 9.191, 10.901], [10.0, 7.893, 5.433], [8.78, 8.806, 6.014], [3.476, 1.275, 10.866], [7.026, 10.352, 8.87], [9.346, 4.099, 10.88], [4.715, 5.296, 14.45], [8.097, 6.464, 16.031], [1.449, 3.624, 10.614], [5.224, 0.85, 6.886], [3.758, 9.966, 8.572], [5.138, 4.121, 15.43], [3.997, 4.478, 10.739], [0.204, 5.249, 5.077], [0.657, 6.54, 7.315], [3.088, 10.485, 9.966], [5.748, 2.313, 6.365], [9.511, 10.344, 9.647], [8.278, 3.994, 18.987], [9.182, 6.499, 18.63], [7.408, 2.593, 23.932], [8.255, 1.944, 16.808], [7.188, 2.384, 18.47], [4.625, 4.454, 19.682], [4.905, 7.929, 19.652], [5.828, 4.026, 18.084], [3.125, 5.68, 14.56], [2.158, 6.098, 23.925], [1.776, 7.965, 19.847], [9.85, 2.596, 23.874], [-0.047, 0.884, 17.8], [7.41, 6.092, 23.927], [2.151, 9.597, 23.929], [9.804, 7.849, 21.918], [8.554, 7.845, 23.504], [3.275, 3.946, 18.262], [5.968, 9.593, 22.404], [0.389, 2.547, 20.09], [8.555, 0.842, 23.506], [0.773, 6.238, 20.359], [7.081, 4.34, 22.115], [8.568, 9.78, 16.952], [6.727, 9.223, 15.084], [3.302, 0.844, 23.505], [4.554, 0.843, 21.92], [7.083, 0.841, 22.118], [3.216, 7.796, 14.954], [4.554, 7.842, 21.918], [3.302, 7.846, 23.502], [3.304, 4.345, 23.506], [9.972, 0.759, 19.856], [5.881, 9.628, 20.312], [10.14, 0.76, 15.17], [0.718, 6.098, 22.398], [7.352, 7.52, 14.529], [5.878, 6.032, 20.084], [5.968, 6.092, 22.403], [7.082, 7.844, 22.116], [4.554, 4.343, 21.921], [9.805, 0.844, 21.919], [0.484, 9.59, 20.315], [9.851, 6.097, 23.872], [2.163, 5.396, 16.874], [6.284, 7.872, 17.995], [2.845, 1.016, 18.74], [1.832, 7.848, 22.11], [1.833, 0.847, 22.113], [1.278, 8.565, 18.025], [5.967, 2.59, 22.405], [6.034, 9.567, 16.918], [0.715, 9.598, 22.399], [3.284, 7.021, 16.768], [4.446, 0.491, 19.79], [9.846, 9.598, 23.874], [0.719, 2.596, 22.401], [2.157, 2.597, 23.93], [3.262, 2.53, 13.375], [8.095, 1.044, 19.552], [0.615, 6.272, 16.017], [5.437, 2.511, 20.133], [4.593, 9.593, 23.872], [8.555, 4.342, 23.502], [4.599, 2.593, 23.878], [4.6, 6.097, 23.878], [7.403, 9.593, 23.937], [1.833, 4.346, 22.115], [3.252, 9.254, 20.282], [9.967, 4.899, 19.6], [9.805, 4.342, 21.916], [2.663, 9.931, 17.117], [0.387, 9.539, 13.858], [3.364, 6.574, 19.506], [3.914, 7.931, 12.932], [0.717, 4.596, 18.152], [1.469, 7.61, 13.588], [5.452, 6.723, 14.798], [7.22, 5.845, 17.953], [4.375, 9.453, 18.226], [5.655, 6.468, 10.85], [2.002, 3.628, 15.975], [6.057, 8.94, 11.714], [-0.027, 6.114, 14.017], [2.034, 7.411, 11.583], [0.267, 3.701, 13.15], [4.312, 2.668, 16.627], [9.843, 7.833, 16.955], [1.458, 2.522, 18.007], [1.782, 0.532, 12.967], [1.411, 2.26, 14.456], [4.248, 9.394, 15.814]]}, "run_times": ["melt and quench of 2 cells with the learned potential PET-MAD, 64 runs (164 atoms): 2,551 to 5,134 s each on 4 vCPUs (AMD EPYC, Intel Xeon).", "r²SCAN relaxation, 128 runs (164 atoms): 140 to 786 s each on 16 vCPUs (AMD EPYC, Intel Xeon).", "HSE06 single point, 4 runs (164 atoms): 558 to 772 s each on 16 vCPUs (AMD EPYC)."]}